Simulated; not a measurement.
{"formula": "Rb3AcTa2O8", "space_group": "P-3m1", "property": "relaxed structure and formation energy", "method": {"name": "r²SCAN", "program": "dft", "known_error": "On oxides and halides in our tests, it missed measured formation enthalpies by 0.07 eV per atom and volumes by 1% on average."}, "notes": ["The values with spin–orbit coupling rest on a further run, with no atom moved. All the others leave it out.", "The hull is built from a list of measured and predicted phases of these elements, in the same method. Most of those were relaxed by a learned potential and then loosely by DFT, which in a few left the potential's cell as it was.", "In our tests the cohesive energies of 22 transition metals missed by 0.4 eV per atom on average, and a compound carries its elements' errors in proportion.", "A label such as Rb1 counts that element's sites, in the structure's order.", "The formation energy is relative to bcc Rb, fcc Ac, bcc Ta and O₂ molecules.", "Our list of phases has no other structure of this formula, so none was compared.", "Actinium has no stable isotope, so this crystal is radioactive.", "In a wide-gap oxide of Ti, V, Nb, Ta, Mo or W, the gap in r²SCAN is typically 0 to 15% below the measured edge of absorption, by our tests."], "values": {"formation_energy_eV_per_atom": -2.858, "energy_above_hull_meV_per_atom": 36, "cohesive_energy_eV_per_atom": 6.03, "band_gap_eV": 4.65, "gap_is_direct": false, "least_direct_gap_eV": 4.7, "density_g_per_cm3": 5.59, "volume_Å3_per_atom": 20.66, "magnetic_order": "none", "formation_energy_with_spin_orbit_eV_per_atom": -2.856, "band_gap_with_spin_orbit_eV": 4.65, "least_direct_gap_with_spin_orbit_eV": 4.66, "dimensions_of_bonding": 3, "is_polar": false, "nearest_neighbours_Å": {"Ta–O": 1.8, "Ac–O": 2.49, "Rb–O": 2.61}, "neighbours": {"Rb1": "12 O (6 at 3.20 and 6 at 3.71 Å)", "Rb2": "10 O (1 at 2.61, 6 at 3.22 and 3 at 3.46 Å)", "Ac": "6 O at 2.49 Å [AcO₆ octahedron, angles 86 to 94°]", "Ta": "4 O (1 at 1.80 and 3 at 1.87 Å) [TaO₄ tetrahedron]", "O1": "1 Ta at 1.80 Å and 4 Rb (1 at 2.61 and 3 at 3.71 Å)", "O2": "1 Ta at 1.87 Å, 1 Ac at 2.49 Å and 4 Rb (1 at 3.20, 2 at 3.22 and 1 at 3.46 Å)"}, "shortest_distances_of_other_pairs_Å": {"Rb–Ta": 3.67, "Rb–Ac": 3.99}, "lowest_mixture_of_other_formulas": [{"formula": "Rb3TaO4", "space_group": "Pnma", "share_of_atoms": 0.571, "formation_energy_eV_per_atom": -2.416, "structure_is_from": "Alexandria"}, {"formula": "AcTaO4", "space_group": "Cmc2_1", "share_of_atoms": 0.429, "formation_energy_eV_per_atom": -3.532, "structure_is_by_analogy": true}], "energy_above_that_mixture_meV_per_atom": 36}, "structure": {"cell": {"a": 6.428, "c": 8.084}, "sites": [["Rb", "1a", 0, 0, 0], ["Rb", "2d", "1/3", "2/3", 0.3184], ["Ac", "1b", 0, 0, 0.5], ["Ta", "2d", "1/3", "2/3", 0.7722], ["O", "2d", "1/3", "2/3", 0.995], ["O", "6i", 0.1766, 0.8234, 0.6882]], "relaxed_in": "r²SCAN", "before_relaxation": {"source": "a guess, made by putting other elements into a known structure and scaling its cell", "space_group": "P-3m1", "cell": {"a": 6.518, "c": 8.358}, "sites": [["Rb", "1a", 0, 0, 0], ["Rb", "2d", "1/3", "2/3", 0.3092], ["Ac", "1b", 0, 0, 0.5], ["Ta", "2d", "1/3", "2/3", 0.75], ["O", "2d", "1/3", "2/3", 0.9758], ["O", "6i", 0.1696, 0.8304, 0.6682]]}}, "notes_on_the_results": {"notes": ["DFT reaches this structure both by itself and after a learned potential has taken the relaxation's first steps. No distortion of lower symmetry was looked for, except any that an order of spins or orbitals brings, so the crystal may be unstable against one.", "Through its 6 O, Ac shares corners with 6 Ta. Through its 4 O, Ta shares corners with 3 Ac. That count leaves out Rb.", "No moments survive from a start with parallel spins.", "The band gap is indirect, from M to Γ. The least direct gap lies at Γ."]}, "run_times": {"relaxation_and_ground_state": ["The learned potential PET-MAD, first guess at the structure, which DFT may not use (14 atoms): 14 s on 4 vCPUs (Intel Xeon).", "r²SCAN single point, 4 runs (14 atoms): from 10 s (18 k-points) to 44 s (36 k-points, spin-polarised) on 4 vCPUs (Intel Xeon), summing to 2.0 min.", "r²SCAN relaxation, 2 runs (14 atoms): 51 s (36 k-points, 6 steps) and 65 s (18 k-points, 7 steps) on 4 vCPUs (Intel Xeon).", "r²SCAN single point with band energies, 2 runs (14 atoms, 36 k-points): 12 s (bands at 9 k-points) and 32 s (bands at 46 k-points) on 4 vCPUs (Intel Xeon).", "r²SCAN+SOC single point with band energies (14 atoms, 18 k-points, bands at 10 k-points): 32 s on 16 vCPUs (Intel Xeon).", "Together these used 28 vCPU-minutes."]}}